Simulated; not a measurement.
{"formula": "CaPtZn11", "space_group": "C2/m", "property": "plasma frequency and Fermi velocity", "method": {"name": "r²SCAN", "program": "The DFT code and BoltzTraP2 26.3.1", "known_error": "In our tests on 28 metals, its plasma frequencies missed the measured ones by 13% in the median and were mostly too high, most of all in the magnets Fe and FeSn, at 1.7 and 2.6 times the measured."}, "notes": ["BoltzTraP2 interpolated the bands from 6280 irreducible k-points. The sums over the Fermi surface are at 300 K, without spin–orbit coupling. The plasma frequency is Drude's, unscreened. All electrons are taken to have one mean free path λ, which isn't calculated. Correlations that make electrons heavier are left out."], "values": {"plasma_frequency_eV": 5.4, "rms_fermi_velocity_1e5_m_per_s": 7.45, "resistivity_times_mean_free_path_1e-16_ohm_m2": 13.5, "lowest_plasma_frequency_eV": 4.71, "highest_plasma_frequency_eV": 6.15, "resistivity_times_mean_free_path_along_best_axis_1e-16_ohm_m2": 11.0, "resistivity_times_mean_free_path_along_worst_axis_1e-16_ohm_m2": 16.5}, "structure": {"cell": {"a": 5.131, "b": 12.642, "c": 6.673, "beta": 111.61}, "sites": [["Ca", "2a", 0, 0, 0], ["Pt", "2c", 0, 0, 0.5], ["Zn", "2d", 0, 0.5, 0.5], ["Zn", "4e", 0.25, 0.25, 0], ["Zn", "8j", 0.1077, 0.3882, 0.2182], ["Zn", "8j", 0.1654, 0.1762, 0.3557]], "relaxed_in": "r²SCAN", "starting_structure": "a calculated one from the Alexandria database"}, "ground_state": {"method": "r²SCAN", "program": "dft", "energy_above_hull_meV_per_atom": 39, "magnetic_order": "none"}, "notes_on_the_results": {"notes": ["The plasma frequency is 6.15 eV at 2° from a, 5.24 at 2° from the normal to the ab plane and 4.71 along b, with a root mean square of 5.40. On their own k-mesh, these sums have 0.31 states per eV and atom at the Fermi level.", "The resistivity times λ is 11.0 × 10⁻¹⁶ Ω m² along a, 14.2 normal to the ab plane and 16.5 along b, with a harmonic mean of 13.5."]}, "run_times": {"this_property": ["r²SCAN single point with band energies, 13 runs (13 atoms, 240 k-points): from 17 s (bands at 125 k-points) to 51 s (bands at 1,570 k-points) on 16 vCPUs (AMD EPYC), summing to 7.2 min.", "BoltzTraP2, band interpolation and Boltzmann transport, 4 runs (13 atoms, 7 bands): from 8 s (125 irreducible k-points) to 33 s (2,367 irreducible k-points) on 4 vCPUs (AMD EPYC), summing to 60 s.", "BoltzTraP2, band interpolation and Boltzmann transport (13 atoms, 7 bands, 6,280 irreducible k-points): 1.7 min on 32 vCPUs (AMD EPYC).", "Together these used 2.9 vCPU-hours."]}}